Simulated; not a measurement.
{"formula": "RbBa3BiO6", "space_group": "R-3c", "property": "electric field gradients and quadrupole couplings", "method": {"name": "r²SCAN", "program": "dft", "known_error": "In our tests on 74 crystals, 83 quadrupole couplings of various elements lay typically 10% from the measured ones, and within 25% four times in five, though small ones can be far off."}, "notes": ["The gradients are for atoms at rest. Vzz is the tensor's principal value of largest size. A coupling is the size of eQVzz/h, for the isotope's tabulated quadrupole moment Q (Stone, IAEA, INDC(NDS)-0833, 2021, and for Bi arXiv:2503.19488). The gradients are calculated with harder PAW data than usual, which can change the gradients at elements other than Bi by about a tenth.", "Spin–orbit coupling is left out, which can move the gradients at and beside Bi. In our tests it moved some heavy elements' by next to nothing, and Bi's in Bi₂Se₃ by over half.", "The remaining notes are on the crystal's structure and ground state.", "The gap in r²SCAN is typically 20 to 30% too narrow, by our tests."], "structure": {"cell": {"a": 10.344, "c": 13.22}, "sites": [["Rb", "6a", 0, 0, 0.25], ["Ba", "18e", 0.3548, 0, 0.25], ["Bi", "6b", 0, 0, 0], ["O", "36f", 0.0241, 0.1833, 0.4093]], "relaxed_in": "r²SCAN", "starting_structure": "a guess, made by putting other elements into another crystal's structure, and relaxing or resizing it with learned potentials"}, "values": {"sites": {"Rb": {"Vzz_1e21_V_per_m2": -15.5, "asymmetry": 0.0, "isotope": "87Rb", "quadrupole_coupling_size_MHz": 50.1, "highest_NQR_line_MHz": 25.0}, "Ba": {"Vzz_1e21_V_per_m2": -16.8, "asymmetry": 0.18, "isotope": "137Ba", "quadrupole_coupling_size_MHz": 95.9, "highest_NQR_line_MHz": 48.2}, "Bi": {"Vzz_1e21_V_per_m2": 2.43, "asymmetry": 0.0, "Vzz_axis": "along c", "isotope": "209Bi", "quadrupole_coupling_size_MHz": 24.8, "highest_NQR_line_MHz": 4.14}, "O": {"Vzz_1e21_V_per_m2": 9.96, "asymmetry": 0.18, "isotope": "17O", "quadrupole_coupling_size_MHz": 6.17, "highest_NQR_line_MHz": 1.84}}}, "ground_state": {"method": "r²SCAN", "program": "dft", "energy_above_hull_meV_per_atom": 0, "magnetic_order": "none"}, "notes_on_the_results": {"notes": ["By Löwdin's projections, Bi's p orbital along the axis of Vzz holds 0.61 electrons, and the two across it 0.59 each on average. These counts move charge from anions to cations, so they compare only between sites with like neighbours, and to about 0.03 electron. In our tests an imbalance of under 0.2 electron followed the gradient poorly."]}, "run_times": {"this_property": ["r²SCAN single point with electric field gradients (22 atoms, 108 k-points, 800 eV cutoff): 64 s on 4 vCPUs (Intel Xeon).", "r²SCAN single point (22 atoms, 108 k-points): 34 s on 4 vCPUs (Intel Xeon).", "Together these used 6.5 vCPU-minutes."]}}